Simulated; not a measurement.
{"formula": "Na2O2", "space_group": "P-62m", "property": "relaxed structure and ground state", "method": {"name": "PBEsol", "program": "VASP 6.6.1", "in_general": "The crystal is relaxed with density functional theory in VASP, a plane-wave PAW code, using PBEsol, a GGA functional, with spin. DFT starts from a learned potential's guess (PET-MAD or PET-OMat) where that lies near the starting structure, and from the starting structure too where the guess goes far. A few collinear magnetic orders are tried wherever a moment survives, and the relaxation keeps the starting symmetry unless such an order lowers it. All this is at 0 K, for perfectly ordered crystals, without zero-point energy, spin–orbit coupling, a Hubbard U or long-range dispersion forces. VASP gives the energies, forces and stresses, and our own optimiser moves the atoms and the cell, with the stress corrected for the finite cutoff."}, "notes": ["Its formula, as written here, counts as 2 formula units."], "structure": {"cell": {"a": 6.205, "c": 4.443}, "sites": [["Na", "3f", 0.2996, 0, 0], ["Na", "3g", 0.6338, 0, 0.5], ["O", "2e", 0, 0, 0.3299], ["O", "4h", "1/3", "2/3", 0.1719]], "relaxed_in": "PBEsol", "starting_structure": "a measured one from the Crystallography Open Database", "before_relaxation": {"space_group": "P-62m", "cell": {"a": 6.22, "c": 4.47}, "sites": [["Na", "3f", 0.276, 0, 0], ["Na", "3g", 0.634, 0, 0.5], ["O", "2e", 0, 0, 0.333], ["O", "4h", "1/3", "2/3", 0.167]]}}, "values": {"volume_Å3_per_atom": 12.35, "density_g_per_cm3": 2.62, "formation_energy_eV_per_atom": -1.088, "band_gap_eV": 1.85, "least_direct_gap_eV": 2.3, "magnetic_order": "none"}, "measured": ["Measured at an unlisted temperature: a = 6.220 Å and c = 4.470 Å (Tallman et al., Journal of the American Chemical Society 79, 2979, 1957; COD 4124685). The relaxed volume is 1.1% smaller. In the measured cell, the relaxed fractional coordinates put every atom within 0.15 Å of its measured place."], "notes_on_the_results": {"notes": ["Relaxed Na₂O₂ (its formula unit is taken as NaO): space group P-62m, 12 atoms in the primitive cell, 12.35 Å³ per atom, 2.62 g/cm³", "Neighbours: Na1 has 6 O (4 at 2.31 and 2 at 2.37 Å). Na2 has 6 O (2 at 2.39 and 4 at 2.45 Å). O1 has 1 O at 1.51 Å and 6 Na (3 at 2.37 and 3 at 2.39 Å). O2 has 1 O at 1.53 Å and 6 Na (3 at 2.31 and 3 at 2.45 Å). The shortest Na–Na distance is 3.04 Å.", "DFT ends in this structure both from the starting structure and from a learned potential's guess.", "Formation energy: −1.088 eV per atom, from bcc Na (space group Im-3m) and O₂ molecules.", "Magnetism: no moments survive from a start with parallel spins.", "Band gap (PBEsol): 1.85 eV, indirect, from Γ to A. The least direct gap is 2.30 eV, at A."]}, "run_times": {"this_calculation": ["VASP, PBEsol single point, 3 runs (12 atoms): from 17 s (36 k-points, spin-polarised, light settings) to 26 s (175 k-points) on 16 vCPUs (AMD EPYC), summing to 60 s.", "The learned potential PET-OMat, finite-difference Hessian to precondition DFT's relaxation, 2 runs (12 atoms): 10 to 14 s each on 4 vCPUs (Intel Xeon).", "VASP, PBEsol relaxation, 2 runs (12 atoms, 36 k-points): 25 s (3 steps) and 33 s (4 steps) on 16 vCPUs (AMD EPYC).", "VASP, PBEsol single point with band energies (12 atoms, 80 k-points, bands at 75 k-points): 34 s on 16 vCPUs (AMD EPYC).", "Together these used 42 vCPU-minutes."]}}